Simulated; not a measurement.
{"formula": "InGaAs2", "space_group": "I-42d", "property": "point defect", "of": {"defect": "interstitial H"}, "method": {"name": "r²SCAN+rVV10 supercell at one k-point, searched from several starting structures in PBEsol, corrected for its size, and set against HSE06's band edges", "program": "VASP 6.6.1, with our DFT code for the band edges and the permittivity, and pydefect 0.10.1 for the correction", "known_error": "Hydrogen's levels were 0.07 eV from measured ones on average in eight semiconductors; formation energies were 0.5 eV off for Schottky and Frenkel pairs, nearly all in halides, and a like calculation of neutral oxygen vacancies was 0.8 eV off."}, "notes": ["H₂ is taken as no richer than at 1000 K and 1 bar, and all else is at 0 K."], "caution": "Some of these results are doubtful; see the notes after them.", "structure": {"cell": {"a": 5.875, "c": 11.654}, "sites": [["In", "4a", 0, 0, 0], ["Ga", "4b", 0, 0, 0.5], ["As", "8d", 0.2757, 0.25, 0.125]], "relaxed_in": "r²SCAN+rVV10", "starting_structure": "a calculated one from the Alexandria database"}, "values": {"host_band_gap_eV": 0.86, "stable_charges": [1, -1], "further_charges_may_be_stable": true, "transition_levels": [{"charges": "+1/-1", "above_valence_band_eV": 0.8, "below_conduction_band_eV": 0.06}], "formation_energy_with_fermi_level_at_valence_band_top_eV": {"+1": 1.31, "-1": 2.9}, "formation_energy_with_fermi_level_in_mid_gap_eV": 1.74, "growth_for_these_energies": {"favours_the_defect": "most", "chemical_potentials_from_elements_at_0_K_eV": {"H": -0.71}, "in_equilibrium_with": ["H₂ gas at 1000 K and 1 bar"]}}, "ground_state": {"method": "r²SCAN+rVV10", "program": "our DFT code", "energy_above_hull_meV_per_atom": 8, "magnetic_order": "none"}, "notes_on_the_results": {"notes": ["Charges from +1 to −1 were calculated, in a supercell of 48 atoms whose images lie 11.0 Å apart. There, at one mean-value k-point, away from Γ, VASP relaxed ten defect structures with PBEsol, and then, with r²SCAN+rVV10, the best at each charge that the defect held. A relaxation stops, often at its first step in the second functional, once it is predicted to gain under 4 meV more in the first or 8 meV in the second, and that gain is counted. One that runs out of steps may have up to 50 meV left. The size correction (after Kumagai and Oba) uses a static permittivity of 13.8 to 13.9 by axis, from our DFT code's perturbation theory with r²SCAN. That functional gives this crystal a direct gap of only 0.53 eV, so the permittivity is a rough one, from a coarse k-mesh that avoids the points of high symmetry.", "Aligned by the mean electrostatic potential, HSE06's valence-band top lies 0.15 eV below r²SCAN+rVV10's, and its conduction-band bottom 0.21 eV above r²SCAN+rVV10's, whose gap is 0.50 eV with the supercell's settings. Unless it is said below, a deep level stays put while those edges move, so its depth changes by that edge's shift.", "The level (+1/−1) takes more than one electron at once, but there the charge 0 lies 0.06 eV higher by a hydrogen-like estimate, so near that a negative U isn't shown.", "At a charge of +1, it has 1 As at 1.54 Å. At a charge of −1, it has 1 Ga at 1.67 Å, and one Ga atom has moved 0.7 Å towards it.", "The level (+1/−1) lies so near the conduction-band bottom that the charge −1 may not be stable. Only its likeliest places were calculated, so a lower one may have been missed. Only the nearest neighbours are listed, so longer bonds may be left out.", "The remaining notes are on the crystal's structure and ground state.", "Only estimates put some other structures of this formula higher, so one may still be lower. They rest partly on a stored DFT result in our DFT code's r²SCAN, shifted by a fit to the scale of our DFT code's r²SCAN+rVV10, and partly on a structure that a learned potential relaxed, and DFT didn't.", "At its size, the gap in r²SCAN+rVV10 is typically 20 to 40% too narrow, by our tests, and can be under half the real one."]}, "run_times": {"this_property": ["Our DFT code, r²SCAN single point, 2 runs (8 atoms): 7 s (75 k-points) and 13 s (200 k-points) on 4 vCPUs (AMD EPYC).", "Our DFT code, r²SCAN single point with band energies, 3 runs (8 atoms): from 10 s (5×5×5 k-mesh, bands at 4 k-points) to 21 s (147 k-points, bands at 70 k-points) on 4 vCPUs (AMD EPYC), summing to 42 s.", "Our DFT code, HSE06 single point (8 atoms, 75 k-points): 31 s on 16 vCPUs (AMD EPYC).", "Our DFT code, r²SCAN DFPT permittivity and Born charges with their ground state (8 atoms, 75 k-points): 9.6 min on 4 vCPUs (AMD EPYC).", "Our DFT code, r²SCAN DFPT Γ-point phonons with their ground state (8 atoms, 75 k-points): 8.4 min on 16 vCPUs (AMD EPYC).", "pydefect, finite-size charge corrections, 11 runs: 2 to 3 s each on 4 vCPUs (AMD EPYC), summing to 26 s.", "Its runs, timed or not, include those on the perfect crystal, and any on an element, but not those behind its hull of competing phases."]}}